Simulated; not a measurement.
{"formula": "Sr3Ti2O7", "space_group": "I4/mmm", "property": "relaxed structure and ground state", "method": {"name": "LDA", "program": "dft", "in_general": "The crystal is relaxed with density functional theory in a plane-wave PAW code, using LDA, the local density approximation, with spin. DFT starts from a learned potential's guess (PET-MAD or PET-OMat) where that lies near the starting structure, and from the starting structure too where the guess goes far. A few collinear magnetic orders are tried wherever a moment survives, and the relaxation keeps the starting symmetry unless such an order lowers it. All this is at 0 K, for perfectly ordered crystals, without zero-point energy, spin–orbit coupling, a Hubbard U or long-range dispersion forces.", "caveats": ["Its PAW files were made for PBE, and in tests two programs' LDA formation energies typically differed by 0.01 eV per atom, and by 0.02 in oxides."]}, "values": {"volume_Å3_per_atom": 12.34, "density_g_per_cm3": 5.28, "formation_energy_eV_per_atom": -3.487, "band_gap_eV": 1.93, "least_direct_gap_eV": 2.15, "magnetic_order": "none"}, "structure": {"cell": {"a": 3.847, "c": 20.01}, "sites": [["Sr", "2a", 0, 0, 0], ["Sr", "4e", 0, 0, 0.1843], ["Ti", "4e", 0, 0, 0.4022], ["O", "2b", 0, 0, 0.5], ["O", "4e", 0, 0, 0.3056], ["O", "8g", 0, 0.5, 0.0962]], "relaxed_in": "LDA", "starting_structure": "a measured one from the Crystallography Open Database", "before_relaxation": {"space_group": "I4/mmm", "cell": {"a": 3.899, "c": 20.4}, "sites": [["Sr", "2a", 0, 0, 0], ["Sr", "4e", 0, 0, 0.185], ["Ti", "4e", 0, 0, 0.405], ["O", "2b", 0, 0, 0.5], ["O", "4e", 0, 0, 0.31], ["O", "8g", 0, 0.5, 0.095]]}}, "measured": ["Measured at an unlisted temperature: a = 3.899 Å and c = 20.400 Å (Roczniki Chemii 33, 239, 1959; COD 1530317). The relaxed volume is 4.5% smaller. In the measured cell, the relaxed fractional coordinates put every atom within 0.09 Å of its measured place."], "notes_on_the_results": {"notes": ["Relaxed Sr₃Ti₂O₇: space group I4/mmm, 12 atoms in the primitive cell, 12.34 Å³ per atom, 5.28 g/cm³", "Neighbours: Sr1 has 12 O at 2.72 Å [SrO₁₂ cuboctahedron]. Sr2 has 9 O (1 at 2.43, 4 at 2.61 and 4 at 2.73 Å). Ti has 6 O (4 at 1.92, 1 at 1.93 and 1 at 1.96 Å) [TiO₆ octahedron]. O1 has 2 Ti at 1.96 Å (180° apart) and 4 Sr at 2.72 Å. O2 has 1 Ti at 1.93 Å and 5 Sr (1 at 2.43 and 4 at 2.73 Å). O3 has 2 Ti at 1.92 Å (178° apart) and 4 Sr (2 at 2.61 and 2 at 2.72 Å). The shortest Sr–Ti distance is 3.22 Å, Sr–Sr 3.69 Å and Ti–Ti 3.85 Å.", "Formation energy: −3.487 eV per atom, from fcc Sr (space group Fm-3m), ω-Ti (space group P6/mmm; LDA puts this form 24 meV per atom lower than hcp Ti) and O₂ molecules.", "Magnetism: no moments survive from a start with parallel spins.", "Band gap (LDA): 1.93 eV, indirect, from the zone-boundary point k = (0.5, 0.5, 0) to Γ. The least direct gap is 2.15 eV, at Γ. Here k is in the reciprocal axes of the conventional cell."]}, "run_times": {"this_calculation": ["LDA single point, 2 runs (12 atoms): 6 s (72 k-points, spin-polarised) and 6 s (256 k-points) on 4 vCPUs.", "LDA relaxation (12 atoms, 72 k-points, 5 steps): 7 s on 4 vCPUs (Intel Xeon).", "LDA single point with band energies, 2 runs (12 atoms, 72 k-points): 5 s (bands at 11 k-points) and 8 s (bands at 62 k-points) on 4 vCPUs.", "Together these used 2.1 vCPU-minutes."]}}